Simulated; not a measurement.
{"formula": "LaMg2Rh2", "space_group": "P4/mbm", "property": "relaxed structure and formation energy", "method": {"name": "r²SCAN", "program": "dft", "known_error": "On alloys and other crystals with few anions or none in our tests, it missed measured formation enthalpies by 0.05 eV per atom and volumes by 1.5% on average. Its competing phases and elements may have used any of our builds. Put on one zero, their energies agreed within 0.13 meV per atom in nine of ten, but about one magnetic run in fifty ended in another state."}, "notes": ["A learned potential took the relaxation's first steps, and DFT finished it. No distortion of lower symmetry was looked for, except any that an order of spins or orbitals brings, so the crystal may be unstable against one.", "The hull is built from a list of measured and predicted phases of these elements, in the same method. Most of those were relaxed by a learned potential and then loosely by DFT, which in a few left the potential's cell as it was.", "In our tests the cohesive energies of 22 transition metals missed by 0.4 eV per atom on average, and a compound carries its elements' errors in proportion.", "The states at the Fermi level are averaged over about 0.1 eV.", "The formation energy is relative to double hcp La, hcp Mg and fcc Rh.", "Our list of phases has no other structure of this formula, so none was compared."], "values": {"formation_energy_eV_per_atom": -0.536, "energy_above_hull_meV_per_atom": 46, "cohesive_energy_eV_per_atom": 4.18, "band_gap_eV": 0.0, "states_at_fermi_level_per_eV_per_atom": 0.3, "unenhanced_sommerfeld_coefficient_mJ_per_K2_per_mol_of_atoms": 0.7, "density_g_per_cm3": 6.98, "volume_Å3_per_atom": 18.71, "magnetic_order": "none", "list_of_orders": [{"order": "another order", "energy_meV_per_magnetic_atom": -10.1}, {"order": "parallel spins", "energy_meV_per_magnetic_atom": -8.0}, {"order": "no moments", "energy_meV_per_magnetic_atom": 0}], "dimensions_of_bonding": 3, "is_polar": false, "nearest_neighbours_Å": {"Mg–Rh": 2.74, "La–Rh": 2.87}, "neighbours": {"La": "4 Rh at 2.87 Å, 2 La at 3.17 Å and 8 Mg at 3.41 Å", "Mg": "6 Rh (2 at 2.74 and 4 at 2.78 Å), 3 Mg (1 at 2.82 and 2 at 3.17 Å) and 4 La at 3.41 Å", "Rh": "6 Mg (2 at 2.74 and 4 at 2.78 Å), 2 La at 2.87 Å and 2 Rh at 3.17 Å"}, "lowest_mixture_of_other_formulas": [{"formula": "Mg2Rh", "space_group": "I4/mmm", "share_of_atoms": 0.6, "formation_energy_eV_per_atom": -0.429, "structure_is_from": "the Materials Project"}, {"formula": "LaRh", "space_group": "P6_3/mmc", "share_of_atoms": 0.4, "formation_energy_eV_per_atom": -0.812, "structure_is_from": "Alexandria"}], "energy_above_that_mixture_meV_per_atom": 46}, "structure": {"cell": {"a": 7.686, "c": 3.168}, "sites": [["La", "2a", 0, 0, 0], ["Mg", "4h", 0.1296, 0.6296, 0.5], ["Rh", "4g", 0.3347, 0.8347, 0]], "relaxed_in": "r²SCAN", "before_relaxation": {"source": "a calculated one from the Alexandria database", "space_group": "P4/mbm", "cell": {"a": 7.739, "c": 3.183}, "sites": [["La", "2a", 0, 0, 0], ["Mg", "4h", 0.1304, 0.6304, 0.5], ["Rh", "4g", 0.3352, 0.8352, 0]]}}, "notes_on_the_results": {"notes": ["The relaxed crystal is itself among the listed phases, one from Alexandria.", "This is the lowest state found from seven collinear starts. The list's distances and energies, per La, are from rougher runs with fewer k-points, on the structure relaxed from parallel spins. With the two compared states relaxed and with the full k-points, the lowest of them loses its moments."]}, "run_times": {"relaxation_and_ground_state": ["The learned potential PET-MAD, first guess at the structure, which DFT may not use (10 atoms): 14 s on 4 vCPUs (Intel Xeon).", "r²SCAN single point, 7 runs (10 atoms): from 13 s (192 k-points, light settings) to 21 s (192 k-points, spin-polarised, light settings) on 4 vCPUs (AMD EPYC), summing to 2.0 min.", "r²SCAN single point, 9 runs (spin-polarised): from 13 s (20 atoms, 96 k-points, light settings) to 27 s (10 atoms, 500 k-points) on 16 vCPUs (AMD EPYC), summing to 2.5 min.", "r²SCAN relaxation (10 atoms, 192 k-points, 4 steps): 24 s on 4 vCPUs (AMD EPYC).", "r²SCAN relaxation (10 atoms, 500 k-points, 5 steps): 10 s on 16 vCPUs (AMD EPYC).", "r²SCAN single point with band energies (10 atoms, 252 k-points, bands at 138 k-points): 8 s on 16 vCPUs (AMD EPYC).", "Together these used 56 vCPU-minutes."]}}